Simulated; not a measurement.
{"formula": "KNaAuP", "space_group": "P2_1/m", "property": "band gap", "method": {"name": "HSE06, without phonons or spin–orbit coupling, but for the values that name the coupling", "program": "dft", "known_error": "In our tests on 150 semiconductors to which it gave 1 to 4 eV, HSE06 missed the measured gap by 0.3 eV on average, and was up to about 1 eV too narrow in ionic ones."}, "notes": ["The change that spin–orbit coupling makes to the gap is from HSE06 made self-consistent with it.", "In our tests on 16 gaps under 4 eV, HSE06 with the coupling was 0.2 eV narrower than measured on average, and it can be 1 eV narrower in an ionic crystal.", "Coordinates of k are in the reciprocal axes of the conventional cell."], "structure": {"cell": {"a": 5.662, "b": 5.804, "c": 6.088, "beta": 104.52}, "sites": [["K", "2e", 0.4559, 0.25, 0.8224], ["Na", "2e", 0.8218, 0.25, 0.4924], ["Au", "2a", 0, 0, 0], ["P", "2e", 0.2414, 0.25, 0.2854]], "relaxed_in": "r²SCAN+rVV10", "starting_structure": "a calculated one from the Open Quantum Materials Database"}, "values": {"band_gap_eV": 1.14, "gap_type": "indirect", "valence_top_at": "zone-boundary point k = (0, 0, 0.5)", "conduction_bottom_at": "Γ", "least_direct_gap_eV": 1.36, "least_direct_gap_at": "Γ", "band_gap_with_spin_orbit_eV": 1.02, "least_direct_gap_with_spin_orbit_eV": 1.27}, "ground_state": {"method": "r²SCAN+rVV10", "program": "dft", "energy_above_hull_meV_per_atom": 23, "band_gap_eV": 0.83, "band_gap_with_spin_orbit_eV": 0.72, "magnetic_order": "none"}, "run_times": {"this_property": ["HSE06 single point with band energies, 2 runs (8 atoms): 10 s (3×3×3 k-mesh, bands at 1 k-point) and 33 s (80 k-points, bands at 4 k-points) on 16 vCPUs (Intel Xeon).", "HSE06+SOC single point with band energies (8 atoms, 3×3×3 k-mesh, bands at 1 k-point): 51 s on 16 vCPUs (Intel Xeon).", "Together these used 25 vCPU-minutes."]}}